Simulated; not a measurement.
{"formula": "NiGaSi", "space_group": "F-43m", "property": "Bader charges", "method": {"name": "r²SCAN, with Bader's analysis of the density", "program": "our DFT code", "known_error": "In our tests on over 100 crystals, our DFT code's and VASP's mean charges of an element differed by 0.01 e in the median, and by about 0.3 e at most, in perchlorates, where our DFT code's match a calculation with all the electrons."}, "notes": ["A Bader charge is not an oxidation state: in a salt it's usually smaller, and in an alloy it also counts how the atoms share the space.", "Our own script averages the atoms' charges, and gives any maximum of the density on a bond between two like atoms of a non-metal or metalloid to those atoms.", "Electrons between the atoms, as in an electride, count as an atom's unless the density has a maximum there."], "caution": "The crystal's structure or ground state is in some doubt; see the notes after the results.", "values": {"mean_charges_e": {"Ni": -0.74, "Ga": 0.52, "Si": 0.22}, "mean_basin_volumes_Å3": {"Ni": 13.5, "Ga": 12.9, "Si": 15.1}}, "structure": {"cell": {"a": 5.497}, "sites": [["Ni", "4a", 0, 0, 0], ["Ga", "4c", 0.25, 0.25, 0.25], ["Si", "4d", 0.75, 0.75, 0.75]], "relaxed_in": "r²SCAN", "starting_structure": "a calculated one from the Alexandria database"}, "ground_state": {"method": "r²SCAN", "program": "our DFT code", "energy_above_hull_meV_per_atom": 23, "magnetic_order": "none"}, "notes_on_the_results": {"notes": ["The remaining notes are on the crystal's structure and ground state.", "Another structure of this formula, one built by analogy with a form of PtGaSi, in space group P4/nmm, lies 23 meV per atom below the crystal."]}, "run_times": {"this_property": ["Our DFT code, r²SCAN single point with Bader charges (3 atoms, 17×17×17 k-mesh): 9 s on 4 vCPUs (AMD EPYC)."]}}